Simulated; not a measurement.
{"formula": "AgCdInSe3", "space_group": "Cm", "property": "point defect", "of": {"defect": "In on Cd's site"}, "method": {"name": "HSE06 supercell at one k-point, with the atoms held where r²SCAN+rVV10 left them after a search in PBEsol, and corrected for its size", "program": "VASP 6.6.1, with our DFT code for the band gap and the permittivities, and pydefect 0.10.1 for the correction", "known_error": "This sort of defect wasn't checked systematically, but donors' levels deeper than 0.1 eV were 0.3 eV from measured ones on average, and anion vacancies' 0.5 eV."}, "notes": ["A shallow level's depth isn't the hybrid's own, since the model takes its mass and permittivity from the study in r²SCAN.", "The remaining notes are on the crystal's structure and ground state.", "r²SCAN+rVV10 puts Cu's and Ag's filled d levels too high, so such a compound's gap is typically 0.6 to 1.1 eV too narrow, and can close."], "caution": "Some of these results are doubtful; see the notes after them.", "values": {"host_band_gap_eV": 0.74, "stable_charges": [1, 0], "transition_levels": [{"charges": "+1/0", "above_valence_band_eV": 0.73, "below_conduction_band_eV": 0.01, "kind": "shallow donor"}]}, "structure": {"cell": {"a": 14.222, "b": 4.262, "c": 6.125, "beta": 115.62}, "sites": [["Ag", "2a", 0, 0, 0], ["Cd", "2a", 0.3344, 0, 0.3319], ["In", "2a", 0.6626, 0, 0.6458], ["Se", "2a", 0.1652, 0, 0.9042], ["Se", "2a", 0.4988, 0, 0.2459], ["Se", "2a", 0.831, 0, 0.5826]], "relaxed_in": "r²SCAN+rVV10", "starting_structure": "a calculated one, made by putting other elements into a structure from the Materials Project or the Crystallography Open Database and relaxing it with the learned potential PET-OMat"}, "ground_state": {"method": "r²SCAN+rVV10", "program": "our DFT code", "energy_above_hull_meV_per_atom": 14, "magnetic_order": "none"}, "notes_on_the_results": {"notes": ["Charges from +1 to −1 were calculated, in a supercell of 48 atoms whose images lie 10.5 Å apart. There, at one mean-value k-point, away from Γ, VASP relaxed ten defect structures with PBEsol, and then, with r²SCAN+rVV10, the best at each charge that the defect held. A relaxation stops, often at its first step in the second functional, once it is predicted to gain under 4 meV more in the first or 8 meV in the second, and that gain is counted. One that runs out of steps may have up to 50 meV left. The size correction (after Kumagai and Oba) uses a static permittivity of 10.0 to 11.1 by axis, from our DFT code's perturbation theory with r²SCAN. That functional gives this crystal a direct gap of only 0.22 eV, so the permittivity is a rough one, from a coarse k-mesh that avoids the points of high symmetry.", "VASP then ran HSE06 on two of the defect's structures and on the perfect cell, with the atoms held. Those are the states that were stable in r²SCAN or might become so, and the hybrid hasn't tested any other charge. The valence-band top is the perfect cell's highest level, moved by r²SCAN's step from its k-point to the true top, and the gap of 0.7 eV is HSE06's by our DFT code.", "As the Fermi level rises through the gap, the defect's charge goes from +1 to 0. (+1/0) is shallow: no deeper state of its electron was found, and a hydrogen-like model with a calculated band mass of 0.09 free-electron masses binds it by roughly 0.011 eV. No negative state was found to be stable in the gap.", "Counting from the valence-band top, the study from r²SCAN+rVV10's energies, in the same gap, has (+1/0) shallow, about 0.011 eV from the conduction-band bottom by a hydrogen-like model.", "At a charge of +1, it has 4 Se at 2.58 to 2.64 Å, where Cd had 4 Se at 2.61 to 2.68 Å.", "With so narrow a gap in r²SCAN the bands are far from parabolic, so the band mass is rough, and so is a shallow level's depth. Only the nearest neighbours are listed, so longer bonds may be left out."]}, "run_times": {"this_property": ["Our DFT code, r²SCAN single point, 2 runs (6 atoms): 9 s (60 k-points) and 12 s (243 k-points) on 4 vCPUs.", "Our DFT code, r²SCAN single point with band energies, 4 runs (6 atoms, 135 k-points): from 10 s (bands at 5 k-points) to 32 s (bands at 205 k-points) on 4 vCPUs, summing to 80 s.", "Our DFT code, HSE06 single point with band energies, 2 runs (6 atoms, 135 k-points): 2.5 min (bands at 1 k-point) and 3.6 min (bands at 5 k-points) on 16 vCPUs (AMD EPYC).", "Our DFT code, HSE06 single point (6 atoms, 135 k-points): 2.6 min on 16 vCPUs (AMD EPYC).", "Our DFT code, r²SCAN DFPT permittivity and Born charges with their ground state (6 atoms, 48 k-points): 3.6 min on 4 vCPUs (AMD EPYC).", "Our DFT code, r²SCAN DFPT Γ-point phonons with their ground state (6 atoms, 48 k-points): 4.3 min on 16 vCPUs (AMD EPYC).", "pydefect, finite-size charge corrections, 13 runs: 2 to 3 s each on 4 vCPUs, summing to 32 s.", "Its runs, timed or not, include those on the perfect crystal, and the semilocal search for the defect's structures."]}}